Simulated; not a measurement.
{"formula": "VBr4", "space_group": "P-42m", "property": "effective masses", "method": {"name": "r²SCAN+U+rVV10 without spin–orbit coupling or phonons, as the bare bands' conductivity masses, averaged over each edge's carriers at 300 K", "program": "The DFT code and BoltzTraP2 26.3.1"}, "notes": ["A carrier's mass is the harmonic mean over directions.", "The distance to the next band is the least at one k-point, among the states within 0.1 eV of the edge.", "The moments are held in their order, which a real crystal may have lost at 300 K. Another order, even of nearly the same energy, can halve or double a heavy mass.", "These masses can depend strongly on the U, and with the same U two codes differed by a quarter in one of our tests. Real carriers in such a crystal may hop as small polarons, which are left out.", "The remaining notes are on the crystal's structure and ground state.", "In our tests on five chlorides and bromides, the gap in r²SCAN with a U was up to 1.5 eV too narrow.", "r²SCAN+U+rVV10 can choose the wrong magnetic order, or give one to a crystal that really has none.", "A U can give moments to a compound with one d electron that really has none, as it does the metal SrVO₃, and VO₂, whose ions really pair.", "With a U, an order of the d orbitals can distort a crystal far more than it really does."], "caution": "Some of these results are doubtful; see the notes after them.", "values": {"electron_mass_mₑ": 5.1, "electron_masses_by_direction_mₑ": {"in the ab plane": 4.5, "along c": 6.9}, "electron_density_of_states_mass_mₑ": 4.1, "effective_density_of_conduction_states_at_300_K_per_cm3": 2.1e+20, "distance_to_the_next_conduction_band_of_its_spin_eV": 0.76, "hole_mass_mₑ": 4.6, "hole_masses_by_direction_mₑ": {"in the ab plane": 3.6, "along c": 11}, "hole_density_of_states_mass_mₑ": 4.2, "effective_density_of_valence_states_at_300_K_per_cm3": 2.2e+20, "distance_to_the_next_valence_band_of_its_spin_eV": 0.92}, "structure": {"cell": {"a": 5.487, "c": 5.563}, "sites": [["V", "1a", 0, 0, 0], ["Br", "4n", 0.2377, 0.2377, 0.2438]], "relaxed_in": "r²SCAN+U+rVV10 (U = 1 eV on V)", "starting_structure": "a calculated one, made by putting other elements into a structure from the Materials Project or the Crystallography Open Database and relaxing it with the learned potential PET-OMat"}, "ground_state": {"method": "r²SCAN+U+rVV10", "program": "dft", "energy_above_hull_meV_per_atom": 78, "magnetic_order": "antiferromagnetic"}, "notes_on_the_results": {"notes": ["The gap of these bands, 0.61 eV, is well under HSE06's, 1.82, but HSE06 can overstate the gaps of such compounds, so either may be the nearer.", "The magnetic cell is twice as large as the crystal's primitive cell. That folds the bands, so the next band can be the same one, brought from another wavevector.", "The remaining notes are on the crystal's structure and ground state.", "The crystal's structure is within 0.1 Å of space group P-43m.", "The crystal's relaxation began in space group P-43m with 5 atoms in the primitive cell, and didn't keep that symmetry.", "Another structure of this formula, one built by analogy with a form of NbBr₄, in space group P2/m, lies 20 meV per atom below the crystal."], "on_the_method": {"known_error": "We have no test on magnets or on crystals of molecules or on bands as narrow as its electrons' and holes', whose masses depend strongly on the functional and the U, and whose real carriers often hop as small polarons."}}, "run_times": {"this_property": ["r²SCAN+U+rVV10 single point with band energies, 4 runs (10 atoms, 5×5×5 k-mesh, spin-polarised): from 19 s (bands at 27 k-points) to 1.9 min (bands at 320 k-points) on 16 vCPUs (Intel Xeon), summing to 3.8 min.", "BoltzTraP2, band interpolation and Boltzmann transport (10 atoms, 4 bands, 91 irreducible k-points): 4 s on 4 vCPUs (Intel Xeon).", "Together these used 60 vCPU-minutes."]}}